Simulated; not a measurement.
{"formula": "FePa2GeO8", "space_group": "Cmmm", "property": "refractive index and optical absorption", "method": {"name": "r²SCAN+U by independent particles, moved to HSE06's gap, without excitons, local fields, phonons or spin–orbit coupling", "program": "dft", "known_error": "We have no test on magnets, and in our tests on 54 other crystals with direct gaps over 1.2 eV, it missed the refractive index measured below the gap by 3% on average."}, "notes": ["In a magnet one shift for all transitions is crude, and those within an ion's own shell, which colour many such crystals, are missing. If p, d or f levels of Pa form a band edge, spin–orbit coupling mixes them, which can brighten a weak or forbidden transition, though not one that parity forbids, and can shrink the spread between polarisations. r²SCAN+U misplaces the f levels of Pa, so the transitions from or to them are unreliable.", "The onsets share the error of HSE06's gap. In our tests on 44 magnetic insulators of 3d metals, HSE06 missed the measured gap, mostly an edge of absorption, by 0.7 eV on average, and was usually too wide.", "The remaining notes are on the crystal's structure and ground state.", "Few compounds of Pa have been made, so a missing competing phase is likelier than usual.", "In our tests on oxides, the gap in r²SCAN with a U missed measured ones by 0.5 eV on average, and was about as often too wide as too narrow.", "r²SCAN+U can choose the wrong magnetic order, or give one to a crystal that really has none."], "structure": {"cell": {"a": 6.516, "b": 6.703, "c": 7.044}, "sites": [["Fe", "2a", 0, 0, 0], ["Pa", "4l", 0, 0.5, 0.2524], ["Ge", "2d", 0, 0, 0.5], ["O", "4g", 0.2991, 0, 0], ["O", "4h", 0.291, 0, 0.5], ["O", "8n", 0, 0.187, 0.2917]], "relaxed_in": "r²SCAN+U (U = 2.5 eV on Fe)", "starting_structure": "a calculated one from the Alexandria database"}, "values": {"refractive_index_at_long_wavelengths": 2.13, "electronic_permittivity": 4.52, "refractive_index_at_589_nm": 2.19, "refractive_index_at_589_nm_by_polarisation": {"along a": 2.09, "along b": 2.24, "along c": 2.23}, "birefringence_at_long_wavelengths": 0.141, "birefringence_at_589_nm": 0.154, "abbe_number": 24, "onset_of_direct_absorption_at_1_per_μm_eV": 3.34, "onset_above_band_gap_eV": 0.13, "onset_of_direct_absorption_at_10_per_μm_eV": 4.6, "direct_absorption_at_589_nm_per_μm": 0, "efficiency_of_an_ideal_solar_cell_0.5_μm_thick_by_direct_absorption_percent": 1.5}, "ground_state": {"method": "r²SCAN+U", "program": "dft", "energy_above_hull_meV_per_atom": 102, "magnetic_order": "antiferromagnetic"}, "notes_on_the_results": {"notes": ["Every transition is moved up by 0.79 eV, which makes the least direct gap 3.29 eV, as in HSE06. The band gap in HSE06 is 3.21 eV, and without phonons nothing is absorbed between the two.", "The transition across r²SCAN+U's least direct gap is forbidden or nearly so: its Kane energy 2|p|²/m is under 0.01 eV. The first transition at that point whose mean Kane energy is 1 eV or more lies 1.91 eV higher.", "Some polarisation reaches 1 per μm at 3.30 eV, and at 3.43 eV all of them do, a spread of 0.13 eV. By axis, it is first reached at 3.43 eV along a, 3.30 eV along b and 3.35 eV along c.", "Up to 10 eV, the mean ε₂, smoothed by 0.1 eV, has peaks of 0.23 at 3.5 eV, 5.0 at 7.5 eV and 5.5 at 9.7 eV."]}, "run_times": {"this_property": ["HSE06 single point with band energies (24 atoms, 30 k-points, bands at 7 k-points, spin-polarised): 9.4 min on 16 vCPUs (Intel Xeon).", "r²SCAN+U single point with independent-particle optics, 2 runs (24 atoms, 128 k-points, spin-polarised): 73 s (1 k-point for the optics, 92 empty bands) and 27 min (126 empty bands, k·p interpolation between the k-points) on 16 vCPUs (Intel Xeon).", "Together these used 10 vCPU-hours."]}}